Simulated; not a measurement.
{"formula": "BaSc4O6", "space_group": "Cmcm", "property": "band gap", "method": {"name": "HSE06, without phonons or spin–orbit coupling", "program": "dft", "known_error": "In our tests HSE06 closed several narrow gaps, of up to 0.3 eV, and an optical one of 0.75 eV. A zero can also be false where the real crystal has a lower symmetry."}, "notes": ["The calculation keeps the crystal's symmetry, so it could miss a gap that needs orbitals or charges to order, or atoms to pair."], "structure": {"cell": {"a": 3.21, "b": 10.545, "c": 16.389}, "sites": [["Ba", "4c", 0, 0.1551, 0.25], ["Sc", "8f", 0, 0.099, 0.6296], ["Sc", "8f", 0, 0.3634, 0.5409], ["O", "4a", 0, 0, 0], ["O", "4c", 0, 0.851, 0.25], ["O", "8f", 0, 0.2716, 0.0829], ["O", "8f", 0, 0.4709, 0.6457]], "relaxed_in": "r²SCAN", "starting_structure": "a calculated one from the Alexandria database"}, "values": {"band_gap_eV": 0.0}, "ground_state": {"method": "r²SCAN", "program": "dft", "energy_above_hull_meV_per_atom": 139, "band_gap_eV": 0.0, "magnetic_order": "none"}, "run_times": {"this_property": ["HSE06 single point with band energies (22 atoms, 54 k-points, bands at 8 k-points): 2.1 min on 16 vCPUs (Intel Xeon)."]}}